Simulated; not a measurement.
{"formula": "(C6H6O2)(C10H2N4)", "space_group": "P-1", "property": "band gap under pressure", "method": {"name": "r²SCAN+rVV10, from cells of slightly less and more volume with the shape and atoms relaxed, at 0 K", "program": "dft", "known_error": "In our tests of r²SCAN on nine mostly stiff crystals without moments, the gap's dE/d ln V was on average 1.0 eV from the measured one and its dE/dP 7 meV per GPa, though a soft crystal's error per GPa can be many times that."}, "notes": ["Its molecules, chains or layers are only weakly bound to one another, so the modulus, and any slope per GPa, is rough."], "caution": "Some of these results are doubtful; see the notes after them.", "structure": {"cell": {"a": 6.331, "b": 7.108, "c": 8.196, "alpha": 109.95, "beta": 110.5, "gamma": 91.74}, "sites": [["C", "2i", 0.0264, 0.0868, 0.187], ["C", "2i", 0.1091, 0.4867, 0.8758], ["C", "2i", 0.1075, 0.6319, 0.1862], ["C", "2i", 0.1712, 0.0525, 0.9451], ["C", "2i", 0.1971, 0.1385, 0.1327], ["C", "2i", 0.2169, 0.4717, 0.7472], ["C", "2i", 0.216, 0.6179, 0.0623], ["C", "2i", 0.2114, 0.7685, 0.3762], ["H", "2i", 0.0482, 0.1534, 0.3334], ["H", "2i", 0.3136, 0.0251, 0.7666], ["H", "2i", 0.3502, 0.2459, 0.2353], ["H", "2i", 0.3802, 0.7101, 0.1085], ["O", "2i", 0.3367, 0.1133, 0.8953], ["N", "2i", 0.287, 0.8803, 0.5307], ["N", "2i", 0.3025, 0.4562, 0.6406]], "relaxed_in": "r²SCAN+rVV10", "starting_structure": "a measured one from the Crystallography Open Database"}, "values": {"gap_slope_with_pressure_meV_per_GPa": 26.1, "gap_slope_with_log_volume_eV": -0.34, "least_direct_gap_slope_with_log_volume_eV": -0.56, "hydrostatic_bulk_modulus_GPa": 12.9}, "ground_state": {"method": "r²SCAN+rVV10", "program": "dft", "energy_above_hull_meV_per_atom": 347, "band_gap_eV": 0.88, "magnetic_order": "none"}, "notes_on_the_results": {"notes": ["With 2% less and more volume (steps of 0.02 in ln V), and the shape and atoms relaxed, the pressure changes by +0.28 and −0.24 GPa, which is a bulk modulus of 12.9 GPa. Each 1% of volume changes a by 0.14%, b by 0.41% and c by 0.35%, and the angles too.", "The r²SCAN+rVV10 gap changes by +7 meV when squeezed and by −7 meV when stretched, so dE/d ln V is −0.34 eV and dE/dP is 26.1 meV per GPa.", "The least direct gap changes by +12 meV when squeezed and by −11 meV when stretched, so its dE/d ln V is −0.56 eV and its dE/dP is 43.5 meV per GPa.", "A slope of under 1 eV in the volume is within the method's error, so even its sign is unsure.", "The remaining notes are on the crystal's structure and ground state.", "In our tests on crystals of molecules, so narrow a gap in r²SCAN+rVV10 was typically 25 to 40% narrower than HSE06's, which may itself be too narrow."]}, "run_times": {"this_property": ["r²SCAN+rVV10 relaxation in a fixed cell, 11 runs (30 atoms, 150 k-points): from 15 s (1 step) to 79 s (8 steps) on 16 vCPUs, summing to 7.3 min.", "r²SCAN+rVV10 single point with band energies, 3 runs (30 atoms, 96 k-points, bands at 37 k-points): 13 to 16 s each on 16 vCPUs (Intel Xeon), summing to 43 s.", "Together these used 2.1 vCPU-hours."]}}